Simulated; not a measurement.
{"series": "The ions of TiMeₙ, in the gas", "what_changes": "the number of Me ligands, n", "about": "These values are gathered from the members' own records, and the series may have further members that aren't given here. A pair of members is compared in the methods that have both. The methods disagree on it if two put it in opposite orders, each by more than any stated margin, and it's otherwise too close to tell if one is within that margin. Signs are counted likewise. A percentage is null where the mean size is within the margin. Agreement between methods doesn't show that they're right.", "quantities": [{"quantity": "the vertical ionisation energy, in eV", "methods_and_checks": ["Single points in PySCF, in a triple-zeta basis with diffuse functions (quadruple zeta for CCSD(T)), on ωB97X-D3(BJ) structures, with a shared spin–orbit shift and, unless the value is vertical, zero-point energy. A member may never have been made. The check that follows covers only the members that are marked as within it. On 24 measured vertical ionisation energies of transition metals' compounds (d⁰ and d¹⁰ halides and oxides, metallocenes and two carbonyls), ωB97M-V is off by a mean of 0.22 eV (2.3%), which passes the limit of 5% that was set beforehand, as do its trends."], "members": [{"member": "TiMe", "ωB97M-V": 6.29, "PBE0-D3(BJ)": 6.48, "r²SCAN-D4": 6.63, "B2GP-PLYP-D3(BJ)": 6.33, "CCSD(T)": 6.4}, {"member": "TiMe2", "ωB97M-V": 6.82, "PBE0-D3(BJ)": 6.84, "r²SCAN-D4": 6.86, "B2GP-PLYP-D3(BJ)": 6.86, "CCSD(T)": 6.88}, {"member": "TiMe3", "ωB97M-V": 7.43, "PBE0-D3(BJ)": 7.31, "r²SCAN-D4": 7.14, "B2GP-PLYP-D3(BJ)": 7.29, "CCSD(T)": 7.36}, {"member": "TiMe4", "note": "In B2GP-PLYP-D3(BJ), TiMe4⁺ at the neutral's structure slid away from the electronic state that it started in.", "ωB97M-V": 9.53, "PBE0-D3(BJ)": 9.2, "r²SCAN-D4": 9.01, "B2GP-PLYP-D3(BJ)": 9.46, "CCSD(T)": 9.53}], "agreement": {"margin": 0.05, "all methods": {"on_each_member's_sign": {"agree": 4, "disagree": 0}, "on_each_pair's_order": {"agree": 6, "disagree": 0}}, "PBE0-D3(BJ) against ωB97M-V": {"on_each_member's_sign": {"agree": 4, "disagree": 0}, "on_each_pair's_order": {"agree": 6, "disagree": 0}, "mean_difference": -0.06, "mean_absolute_difference_as_percent_of_the_mean_size": 2.2, "mean_absolute_difference_in_changes_between_members_as_percent_of_their_mean_size": 16.5}, "r²SCAN-D4 against ωB97M-V": {"on_each_member's_sign": {"agree": 4, "disagree": 0}, "on_each_pair's_order": {"agree": 6, "disagree": 0}, "mean_difference": -0.107, "mean_absolute_difference_as_percent_of_the_mean_size": 4.0, "mean_absolute_difference_in_changes_between_members_as_percent_of_their_mean_size": 28.2}, "B2GP-PLYP-D3(BJ) against ωB97M-V": {"on_each_member's_sign": {"agree": 4, "disagree": 0}, "on_each_pair's_order": {"agree": 6, "disagree": 0}, "mean_difference": -0.0325, "mean_absolute_difference_as_percent_of_the_mean_size": 1.0, "mean_absolute_difference_in_changes_between_members_as_percent_of_their_mean_size": 6.3}, "CCSD(T) against ωB97M-V": {"on_each_member's_sign": {"agree": 4, "disagree": 0}, "on_each_pair's_order": {"agree": 6, "disagree": 0}, "mean_difference": 0.025, "mean_absolute_difference_as_percent_of_the_mean_size": 0.8, "mean_absolute_difference_in_changes_between_members_as_percent_of_their_mean_size": 5.8}}}, {"quantity": "the adiabatic ionisation energy, in eV", "methods_and_checks": ["Single points in PySCF, in a triple-zeta basis with diffuse functions (quadruple zeta for CCSD(T)), on ωB97X-D3(BJ) structures, with a shared spin–orbit shift and, unless the value is vertical, zero-point energy. A member may never have been made. Each ion has the lowest form that any start reached. Other isomers weren't searched for, and may lie lower. The check that follows covers only the members that are marked as within it. On 23 measured adiabatic ionisation energies of transition metals' compounds (small oxides, carbonyls, Cp compounds and three monofluorides), ωB97M-V is off by a mean of 0.22 eV (2.9%), which passes the limit of 5% that was set beforehand, as do its trends."], "members": [{"member": "TiMe", "ωB97M-V": 6.26, "PBE0-D3(BJ)": 6.44, "r²SCAN-D4": 6.59, "B2GP-PLYP-D3(BJ)": 6.31, "CCSD(T)": 6.38}, {"member": "TiMe2", "ωB97M-V": 6.66, "PBE0-D3(BJ)": 6.68, "r²SCAN-D4": 6.7, "B2GP-PLYP-D3(BJ)": 6.7, "CCSD(T)": 6.72}, {"member": "TiMe3", "ωB97M-V": 6.99, "PBE0-D3(BJ)": 6.91, "r²SCAN-D4": 6.77, "B2GP-PLYP-D3(BJ)": 6.86, "CCSD(T)": 6.91}, {"member": "TiMe4", "note": "TiMe4⁺ has 2 new Ti–H contacts at a bonding distance (2.12, 2.19 Å) and 1 new C–C contact at a bonding distance (1.53 Å). So this value isn't comparable with an intact ion's.", "ωB97M-V": 7.04, "PBE0-D3(BJ)": 7.0, "r²SCAN-D4": 7.27, "B2GP-PLYP-D3(BJ)": 7.21, "CCSD(T)": 7.29}], "agreement": {"margin": 0.05, "all methods": {"on_each_member's_sign": {"agree": 4, "disagree": 0}, "on_each_pair's_order": {"agree": 5, "disagree": 0, "too_close_to_tell": 1}}, "PBE0-D3(BJ) against ωB97M-V": {"on_each_member's_sign": {"agree": 4, "disagree": 0}, "on_each_pair's_order": {"agree": 5, "disagree": 0, "too_close_to_tell": 1}, "mean_difference": 0.02, "mean_absolute_difference_as_percent_of_the_mean_size": 1.2, "mean_absolute_difference_in_changes_between_members_as_percent_of_their_mean_size": 31.5}, "r²SCAN-D4 against ωB97M-V": {"on_each_member's_sign": {"agree": 4, "disagree": 0}, "on_each_pair's_order": {"agree": 5, "disagree": 0, "too_close_to_tell": 1}, "mean_difference": 0.095, "mean_absolute_difference_as_percent_of_the_mean_size": 3.0, "mean_absolute_difference_in_changes_between_members_as_percent_of_their_mean_size": 68.9}, "B2GP-PLYP-D3(BJ) against ωB97M-V": {"on_each_member's_sign": {"agree": 4, "disagree": 0}, "on_each_pair's_order": {"agree": 5, "disagree": 0, "too_close_to_tell": 1}, "mean_difference": 0.0325, "mean_absolute_difference_as_percent_of_the_mean_size": 1.4, "mean_absolute_difference_in_changes_between_members_as_percent_of_their_mean_size": 34.1}, "CCSD(T) against ωB97M-V": {"on_each_member's_sign": {"agree": 4, "disagree": 0}, "on_each_pair's_order": {"agree": 5, "disagree": 0, "too_close_to_tell": 1}, "mean_difference": 0.0875, "mean_absolute_difference_as_percent_of_the_mean_size": 1.9, "mean_absolute_difference_in_changes_between_members_as_percent_of_their_mean_size": 39.3}}}, {"quantity": "the adiabatic electron affinity, in eV", "methods_and_checks": ["Single points in PySCF, in a triple-zeta basis with diffuse functions (quadruple zeta for CCSD(T)), on ωB97X-D3(BJ) structures, with a shared spin–orbit shift and, unless the value is vertical, zero-point energy. A member may never have been made. Each ion has the lowest form that any start reached. Other isomers weren't searched for, and may lie lower. The check that follows covers only the members that are marked as within it. On 36 measured adiabatic electron affinities of transition metals' compounds (mostly oxides and carbonyls, with only two halides), ωB97M-V is off by a mean of 0.20 eV (9.8%), which passes the limit of 12% that was set beforehand, as do its trends."], "members": [{"member": "TiMe", "ωB97M-V": 0.74, "PBE0-D3(BJ)": 0.59, "r²SCAN-D4": 0.54, "B2GP-PLYP-D3(BJ)": 0.7, "CCSD(T)": 0.9}, {"member": "TiMe2", "note": "In ωB97M-V, TiMe2⁻ is a mixture of spins (⟨S²⟩ is 1.05, against 0.75 for a pure doublet), and no energy is corrected for that.", "ωB97M-V": 0.52, "PBE0-D3(BJ)": 0.46, "r²SCAN-D4": 0.45, "B2GP-PLYP-D3(BJ)": 0.41, "CCSD(T)": 0.64}, {"member": "TiMe3", "note": "The singlet of TiMe3⁻ lies too close to its triplet to be sure of its spin.", "ωB97M-V": 0.52, "PBE0-D3(BJ)": 0.47, "r²SCAN-D4": 0.38, "B2GP-PLYP-D3(BJ)": 0.45, "CCSD(T)": 0.48}, {"member": "TiMe4", "ωB97M-V": 0.82, "PBE0-D3(BJ)": 0.65, "r²SCAN-D4": 0.4, "B2GP-PLYP-D3(BJ)": 0.6, "CCSD(T)": 0.72}], "agreement": {"margin": 0.05, "all methods": {"on_each_member's_sign": {"agree": 4, "disagree": 0}, "on_each_pair's_order": {"agree": 2, "disagree": 1, "too_close_to_tell": 3}}, "PBE0-D3(BJ) against ωB97M-V": {"on_each_member's_sign": {"agree": 4, "disagree": 0}, "on_each_pair's_order": {"agree": 5, "disagree": 0, "too_close_to_tell": 1}, "mean_difference": -0.107, "mean_absolute_difference_as_percent_of_the_mean_size": 16.5, "mean_absolute_difference_in_changes_between_members_as_percent_of_their_mean_size": 40.2}, "r²SCAN-D4 against ωB97M-V": {"on_each_member's_sign": {"agree": 4, "disagree": 0}, "on_each_pair's_order": {"agree": 2, "disagree": 1, "too_close_to_tell": 3}, "mean_difference": -0.207, "mean_absolute_difference_as_percent_of_the_mean_size": 31.9, "mean_absolute_difference_in_changes_between_members_as_percent_of_their_mean_size": 99.1}, "B2GP-PLYP-D3(BJ) against ωB97M-V": {"on_each_member's_sign": {"agree": 4, "disagree": 0}, "on_each_pair's_order": {"agree": 4, "disagree": 1, "too_close_to_tell": 1}, "mean_difference": -0.11, "mean_absolute_difference_as_percent_of_the_mean_size": 16.9, "mean_absolute_difference_in_changes_between_members_as_percent_of_their_mean_size": 51.8}, "CCSD(T) against ωB97M-V": {"on_each_member's_sign": {"agree": 4, "disagree": 0}, "on_each_pair's_order": {"agree": 4, "disagree": 1, "too_close_to_tell": 1}, "mean_difference": 0.035, "mean_absolute_difference_as_percent_of_the_mean_size": 16.2, "mean_absolute_difference_in_changes_between_members_as_percent_of_their_mean_size": 83.9}}}, {"quantity": "the peak of the total cross section for ionisation by electrons, in Å²", "methods_and_checks": ["The binary-encounter-Bethe (BEB) model, on PySCF's Hartree–Fock orbitals with its threshold moved to DFT's ionisation energy, or on G₀W₀'s levels from ωB97X-D3(BJ). Both have core potentials beyond Ne. On 1 measured peak cross section of a transition metal's compound, BEB on Hartree–Fock's levels is off by 0.30 Å² (2.0%), but that is too few to judge."], "members": [{"member": "TiMe", "BEB on Hartree–Fock's levels": 8.1, "BEB on G₀W₀'s levels": 9.19}, {"member": "TiMe2", "BEB on Hartree–Fock's levels": 10.8, "BEB on G₀W₀'s levels": 12.1}, {"member": "TiMe3", "BEB on Hartree–Fock's levels": 13.4, "BEB on G₀W₀'s levels": 14.9}, {"member": "TiMe4", "BEB on Hartree–Fock's levels": 16.6, "BEB on G₀W₀'s levels": 18.0}], "agreement": {"BEB on G₀W₀'s levels against BEB on Hartree–Fock's levels": {"on_each_member's_sign": {"agree": 4, "disagree": 0}, "on_each_pair's_order": {"agree": 6, "disagree": 0}, "mean_difference": 1.32, "mean_absolute_difference_as_percent_of_the_mean_size": 10.8, "mean_absolute_difference_in_changes_between_members_as_percent_of_their_mean_size": 4.7}}}, {"quantity": "the mean static electronic polarisability, in Å³", "methods_and_checks": ["ωB97M-V without its VV10 term, in PySCF, with all electrons in x2c-TZVPPall and diffuse functions. The polarisability is the electronic part alone, from the dipole in small static fields. The check that follows covers only the members that are marked as within it. On 16 measured polarisabilities (of hydrides, halides, three metallocenes and OsO4), ωB97M-V is off by a mean of 0.31 Å³ (3.6%), which passes the limit of 6% that was set beforehand, as do its trends."], "members": [{"member": "TiMe", "ωB97M-V": 17.0}, {"member": "TiMe2", "ωB97M-V": 12.8}, {"member": "TiMe3", "ωB97M-V": 12.6}, {"member": "TiMe4", "ωB97M-V": 14.5}]}]}